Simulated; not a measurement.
{"property": "core-level binding energies and their shifts (XPS)", "surface": "bare β-Ga₂O₃(010)", "species": "AsH3 (arsine), after a reaction on the surface. It is split into AsH2 (bonded to the surface's Ga) and H (bonded to the surface's O). Within the adsorbate 1 As–H bond opened. Within the slab 1 Ga–O bond formed.", "structure_from": "r²SCAN+rVV10 in our DFT code relaxed it, after a search with a learned potential. That search was for the whole adsorbate and met this product on the way, so other products may lie lower, and the barrier to it wasn't calculated. In that functional it lies at -2.36 eV from the clean slab and the free adsorbate.", "series": ["Core levels of the products of the adsorption of the hydrides of Ge, As, Se and Br on bare β-Ga₂O₃(010), changing the element", "Core levels of the products of the adsorption of the hydrides of group 15 on bare β-Ga₂O₃(010), changing the element", "Core levels of the products of the adsorption of AsH3 on bare oxides, changing the oxide", "Core levels of the products of the adsorption of AsH3 on β-Ga₂O₃(010), changing how the surface is ended"], "slab": "The slab was cut from the bulk crystal, with 6 planes, of which the lowest 2 are held. Its back is bare and relaxed. Here its cell has 48 Ga, 72 O, As and 3 H in all, on 1.37 nm², which makes 0.73 of the added species per nm². The clean face is metastable, as a rearranged form of a slab of 120 atoms lies about 1.2 eV lower in r²SCAN+rVV10.", "definition": "A binding energy is the energy that takes one electron out of that atom's core shell, with the other electrons relaxed and the nuclei held, as in the main line of an X-ray photoelectron spectrum (XPS). It counts from the clean face's vacuum level, with the substrate's own lines held where they are on the clean face, as spectra are aligned in practice. A measured spectrum counts from the sample's Fermi level, and so lies several eV lower, so it's the distances between the lines here, the substrate's included, that compare with one. A shift is this line less the other, so that a positive one is a higher binding energy. Its initial-state part is the change in the depth of the shell's Kohn–Sham level without a hole, and its final-state part is the rest, which is negative where the hole is better screened. Satellites, multiplets and vibrations are left out.", "method": "Plane-wave PAW DFT in VASP 6.6.1, in r²SCAN, HSE06 and PBEsol, all on that one structure, with a cutoff of 450 eV, real-space projectors, Gaussian smearing of 0.05 eV, the Γ point, and the Coulomb kernel cut off across the vacuum. The PAW files are Ga_d, O, As_GW and H. Each energy is the difference of two self-consistent total energies, with and without the hole (ΔSCF). The hole is spherical and has no spin, and the rest of the core is frozen. The runs have no spin. The electron leaves the slab. Our own classical correction turns the thin slab, with a hole in every cell, into a thick solid with one hole. It treats the hole as a charge in a layered dielectric (after Komsa and Pasquarello, Phys. Rev. Lett. 110, 095505, 2013), whose permittivity is the slab's own answer to a field in r²SCAN. With a hole the bands' fillings are held, with few or no empty bands, so VASP's warnings of too few bands and of their order are expected. The energy is minimised until a step gains under 3 meV, or for at most 16 steps (twice, if those still gain over 30), in PBEsol from the ground state's orbitals, and then in each other functional from the last one's. That aims at the state which grows out of the ground state, though where the hole pulls an empty level down, electrons can drift into it. Charges are Bader's, from critic2, and count the hole's own. They're only a rough guide to a shift, since a hole makes its atom's basin swell, and the border between two atoms of one element moves easily. So a species' gain of Bader electrons overstates what the hole draws from the slab, most of all where its atom is bonded to the surface. A bond here is a distance within about 0.4 Å of the sum of two covalent radii.", "scale": "The calculation gives only differences, so each functional is made to match one measured line of each element, which no shift depends on: As 3d5/2 at 41.7 eV from the Fermi level in arsenic (as given by the X-Ray Data Booklet), with HSE06 made to match r²SCAN on AsH3 gas instead; Ga 2p3/2 at 1116.4 eV from the Fermi level in gallium (as given by the X-Ray Data Booklet), with HSE06 made to match r²SCAN on GaMe3 gas instead; O 1s at 539.9 eV in H2O gas (as given by Ozaki et al., 2016). ", "known_errors": "Our lab check was on OH, water and small molecules on oxides, half of them on TiO₂. r²SCAN missed 14 measured shifts between two lines of one element in one sample by 0.30 eV on average, or 11% of their mean size (HSE06 by 0.31 eV and PBEsol by 0.29 eV), and by 1.1 at most, and had the right sign in 14 of the 14 of 0.2 eV or more. It missed 4 distances between lines of unlike elements by 0.34 eV on average, or 0.16% (HSE06 by 0.26 eV and PBEsol by 0.53 eV), and by 0.5 at most. That met our own marks. It had no case like this one, with such a species on this sort of substrate, so these values' errors may be larger. The scale of As and Ga is set in a metallic crystal, and carries over to other materials less well. On such scales r²SCAN's binding energies of gases were off from measurements by -0.1 to +0.1 eV for Sn, -1.2 to -0.3 eV for Ti, -1.1 to -0.3 eV for Cr, +0.3 to +0.4 eV for Fe and +0.2 to +0.9 eV for Co (at most 0.3%), and no other element was tested. A distance between such a line and another element's has that error too, and shifts between like compounds should be surer. On the molecules by which we chose the PAW files, r²SCAN's shifts differed on average from those of all-electron PySCF, whose whole core relaxes, by 0.07 eV for As (3%; 3 molecules; 0.03 eV in the final-state part alone), 0.04 eV for Ga (2%; 4 molecules; 0.29 eV in the final-state part alone) and 0.03 eV for O (2%; 8 molecules; 0.05 eV in the final-state part alone). In tests on a few insulators and semiconductors, a line moved by 0.03 eV on average and 0.16 at most with the holes twice as far apart, at the same coverage (21 holes, in PBEsol); by 0.03 eV on average and 0.10 at most with a thicker slab (9 holes, in PBEsol); by 0.01 eV on average and 0.08 at most with a finer k-mesh (15 holes, in PBEsol); by 0.03 eV on average and 0.13 at most with a cutoff of 600 eV and exact projectors (9 holes, in r²SCAN). Between our thin slabs of one compound, the distance of the substrate's own lines from each other varies by up to about 0.4 eV (0.7 in SrTiO₃). No shift of a surface species from a free molecule was checked against measurements, and such a one also has the error of the face's vacuum level. The lines are for this coverage, and include the field of the species in the other cells. In three PBEsol tests outside metals, a quarter of the coverage moved a line by 0.14 to 0.37 eV, or 14 to 27% of the species' change to the vacuum level. A line also depends on its structure: bonds 0.02 Å shorter moved one molecule's Hf 4f by 0.22 eV.", "substrate": {"about": "Its own lines are of a hole on one atom near the clean slab's middle, which is only 4 Å under its outermost atoms, moved by their initial-state shifts to the mean of that element's atoms there.", "binding_energy_eV": {"Ga 2p3/2": {"r²SCAN": 1123.11, "HSE06": 1123.21, "PBEsol": 1122.89}, "O 1s": {"r²SCAN": 536.34, "HSE06": 536.29, "PBEsol": 536.42}}, "standard_deviation_of_those_atoms'_levels_in_r²SCAN_eV": {"Ga": 0.11, "O": 0.21}, "electronic_permittivity_in_the_slab's_middle_in_r²SCAN": 4.0, "change_of_the_vacuum_level_from_the_clean_face's_in_r²SCAN_eV": -0.57}, "lines": [{"line": "As 3d5/2", "atom": "As1", "which_is": "As in AsH2, bonded to 2 H, and to 2 Ga of the surface", "atoms_like_it_with_itself": 1, "bond_lengths_ang": {"H": [1.49, 1.5], "surface Ga": [2.43, 2.47]}, "height_over_the_clean_face's_outermost_heavy_atom_ang": 1.7, "binding_energy_eV": {"r²SCAN": 48.32, "HSE06": 48.37, "PBEsol": 48.28}, "shifts": [{"from": "free AsH3's As bonded to 3 H", "eV": {"r²SCAN": -0.63, "HSE06": -0.57, "PBEsol": -0.62}, "initial-state_part_in_r²SCAN_eV": 1.56, "final-state_part_in_r²SCAN_eV": -2.19}], "in_r²SCAN": {"bader_charge_without_and_with_the_hole_e": [0.2, 0.08], "species'_gain_of_bader_electrons_with_the_hole": 0.53, "correction_for_the_hole's_images_already_included_eV": 2.36}}, {"line": "Ga 2p3/2", "atom": "Ga2", "which_is": "surface Ga bonded to 3 O, and to As of the species", "atoms_like_it_with_itself": 2, "bond_lengths_ang": {"O": [1.77, 1.88, 1.9], "species As": [2.43]}, "height_over_the_clean_face's_outermost_heavy_atom_ang": 0.0, "binding_energy_eV": {"r²SCAN": 1122.86, "HSE06": 1122.92, "PBEsol": 1122.72}, "shifts": [{"from": "the substrate's own line", "eV": {"r²SCAN": -0.25, "HSE06": -0.29, "PBEsol": -0.18}, "initial-state_part_in_r²SCAN_eV": 0.06, "final-state_part_in_r²SCAN_eV": -0.31}], "in_r²SCAN": {"bader_charge_without_and_with_the_hole_e": [1.67, 1.93], "correction_for_the_hole's_images_already_included_eV": 2.21}}, {"line": "O 1s", "atom": "O3", "which_is": "surface O bonded to H and 2 Ga", "atoms_like_it_with_itself": 1, "bond_lengths_ang": {"H": [0.96], "Ga": [1.83, 2.05]}, "height_over_the_clean_face's_outermost_heavy_atom_ang": -0.1, "binding_energy_eV": {"r²SCAN": 538.5, "HSE06": 538.48, "PBEsol": 538.42}, "shifts": [{"from": "the substrate's own line", "eV": {"r²SCAN": 2.16, "HSE06": 2.18, "PBEsol": 2.0}, "initial-state_part_in_r²SCAN_eV": 1.34, "final-state_part_in_r²SCAN_eV": 0.82}], "in_r²SCAN": {"bader_charge_without_and_with_the_hole_e": [-1.27, -0.82], "correction_for_the_hole's_images_already_included_eV": 2.16}}, {"line": "O 1s", "atom": "O4", "which_is": "surface O bonded to 4 Ga", "atoms_like_it_with_itself": 1, "bond_lengths_ang": {"Ga": [1.92, 1.99, 2.1, 2.14]}, "height_over_the_clean_face's_outermost_heavy_atom_ang": -1.6, "binding_energy_eV": {"r²SCAN": 536.82, "HSE06": 536.78, "PBEsol": 536.88}, "shifts": [{"from": "the substrate's own line", "eV": {"r²SCAN": 0.48, "HSE06": 0.48, "PBEsol": 0.46}, "initial-state_part_in_r²SCAN_eV": 0.75, "final-state_part_in_r²SCAN_eV": -0.27}], "in_r²SCAN": {"bader_charge_without_and_with_the_hole_e": [-1.3, -0.81], "correction_for_the_hole's_images_already_included_eV": 2.06}}, {"line": "Ga 2p3/2", "atom": "Ga5", "which_is": "surface Ga bonded to 4 O", "atoms_like_it_with_itself": 1, "bond_lengths_ang": {"O": [1.8, 1.83, 1.84, 2.1]}, "height_over_the_clean_face's_outermost_heavy_atom_ang": -0.7, "binding_energy_eV": {"r²SCAN": 1124.05, "HSE06": 1124.18, "PBEsol": 1123.8}, "shifts": [{"from": "the substrate's own line", "eV": {"r²SCAN": 0.95, "HSE06": 0.96, "PBEsol": 0.9}, "initial-state_part_in_r²SCAN_eV": 0.95, "final-state_part_in_r²SCAN_eV": 0.0}], "in_r²SCAN": {"bader_charge_without_and_with_the_hole_e": [1.87, 2.23], "correction_for_the_hole's_images_already_included_eV": 2.1}}], "agreement_of_the_functionals": {"shifts_whose_sign_they_agree_on": 5, "shifts_whose_sign_they_disagree_on": 0, "their_mean_span": "0.09 eV, or 10% of the shifts' mean size"}, "clean_face's_top_atoms'_binding_energies_in_r²SCAN_eV": ["O bonded to 2 Ga, 0.0 Å deep: 535.48", "Ga bonded to 3 O, 0.4 Å deep: 1123.61", "O bonded to 3 Ga, 0.0 Å deep: 536.66", "Ga bonded to 4 O, 0.4 Å deep: 1123.31", "Ga bonded to 6 O, 1.5 Å deep: 1123.10", "O bonded to 4 Ga, 1.7 Å deep: 536.50", "Ga bonded to 4 O, 1.5 Å deep: 1122.93", "O bonded to 3 Ga, 1.7 Å deep: 536.18"], "structure": {"about": "In Å, with z along the outward normal. The atoms with lines are numbered, and the rest of the species and the slab's nearest atoms follow.", "cell_ang": [[11.595, 0.0, 0.0], [-2.913, 11.854, 0.0], [0.0, 0.0, 21.0]], "atoms": ["As1 0.00 0.00 0.00", "Ga2 -1.35 -1.15 -1.66", "O3 2.77 -2.16 -1.72", "O4 4.43 -3.79 -3.24", "Ga5 4.47 -1.89 -2.36", "H 0.51 -1.03 0.97", "H -0.56 1.04 0.92", "H 2.47 -1.69 -0.93", "O -2.89 -2.02 -1.61", "O 5.99 -2.43 -1.58", "O 4.42 -0.27 -3.23", "O -1.33 -0.09 -3.20", "O 0.11 -2.35 -1.79", "Ga 2.92 -4.97 -3.14", "Ga 5.94 -4.24 -2.01", "Ga 1.42 -1.94 -3.26", "Ga 5.73 -4.03 -4.92", "Ga 1.39 1.13 -1.70", "Ga 4.34 -1.05 -4.92", "O 5.88 -2.11 -4.84", "O 1.39 -3.93 -3.39", "O 7.24 -3.91 -3.35", "O -0.06 2.28 -1.79", "O 2.74 -1.95 -4.74", "O 1.37 -0.03 -3.19", "O 5.85 -5.93 -4.73", "O 5.81 -5.96 -1.69", "O 2.90 -5.93 -4.75", "Ga -4.00 -1.93 -3.04", "O 2.92 -6.04 -1.69", "Ga -1.43 -1.04 -4.78"]}, "run_times": ["the ground state of a slab in VASP, in PBEsol and then r²SCAN and then HSE06, with its answer to a field (124 atoms): 2,172 s on 16 vCPUs (Intel Xeon).", "a core hole of a slab in VASP, in PBEsol and then r²SCAN and then HSE06, 5 runs (124 atoms): 1,581 to 2,118 s each on 16 vCPUs (AMD EPYC, Intel Xeon)."]}